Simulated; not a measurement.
{"formula": "Li5VCl8", "space_group": "Cmmm", "property": "relaxed structure and formation energy", "method": {"name": "r²SCAN+U (U = 1 eV on V)", "program": "dft", "known_error": "On oxides and halides with a U in our tests, it missed measured formation enthalpies by 0.03 eV per atom and volumes by 1% on average. Its competing phases and elements may have used any of our builds. Put on one zero, their energies agreed within 0.13 meV per atom in nine of ten, but about one magnetic run in fifty ended in another state."}, "notes": ["A learned potential took the relaxation's first steps, and DFT finished it. No distortion of lower symmetry was looked for, except any that an order of spins or orbitals brings, so the crystal may be unstable against one.", "The hull is built from a list of measured and predicted phases of these elements, in the same method. Most of those were relaxed by a learned potential and then loosely by DFT, which in a few left the potential's cell as it was.", "The energies of the metals with a U, and of O₂, F₂ and Cl₂, each have a shift that is fitted to measured formation enthalpies.", "A label such as Li1 counts that element's sites, in the structure's order.", "The formation energy is relative to bcc Li, V's fitted energy and Cl₂'s fitted energy.", "Our list of phases has no other structure of this formula, so none was compared.", "Its gap is called direct or indirect in the zone of the magnetic cell, which is twice as large as the crystal's primitive cell and folds its bands.", "In our tests on five chlorides and bromides, the gap in r²SCAN with a U was up to 1.5 eV too narrow.", "r²SCAN+U can choose the wrong magnetic order, or give one to a crystal that really has none."], "caution": "Some of these results are doubtful; see the notes after them.", "structure": {"cell": {"a": 7.199, "b": 10.332, "c": 7.21}, "sites": [["Li", "2a", 0, 0, 0], ["Li", "8m", 0.25, 0.25, 0.2363], ["V", "2d", 0, 0, 0.5], ["Cl", "4i", 0, 0.2438, 0], ["Cl", "4j", 0, 0.2357, 0.5], ["Cl", "8o", 0.2335, 0, 0.2668]], "relaxed_in": "r²SCAN+U (U = 1 eV on V)", "before_relaxation": {"source": "a calculated one, made by putting other elements into a structure from the Materials Project or the Crystallography Open Database and relaxing it with the learned potential PET-OMat", "space_group": "Cmmm", "cell": {"a": 7.292, "b": 10.25, "c": 7.288}, "sites": [["Li", "2a", 0, 0, 0], ["Li", "8m", 0.25, 0.25, 0.2334], ["V", "2d", 0, 0, 0.5], ["Cl", "4i", 0, 0.2469, 0], ["Cl", "4j", 0, 0.2351, 0.5], ["Cl", "8o", 0.2309, 0, 0.2668]]}}, "values": {"formation_energy_eV_per_atom": -1.901, "energy_above_hull_meV_per_atom": 0, "band_gap_eV": 1.7, "gap_is_direct": true, "least_direct_gap_eV": 1.7, "density_g_per_cm3": 2.29, "volume_Å3_per_atom": 19.15, "magnetic_order": "antiferromagnetic", "kind_of_order_is_decided_in_this_method": false, "net_moment_μB_per_formula_unit": 0.0, "dimensions_of_bonding": 3, "is_polar": false, "nearest_neighbours_Å": {"V–Cl": 2.38, "Li–Cl": 2.48}, "neighbours": {"Li1": "6 Cl (2 at 2.52 and 4 at 2.55 Å) [LiCl₆ octahedron, angles 82 to 98°]", "Li2": "6 Cl (2 at 2.48, 2 at 2.60 and 2 at 2.62 Å) [LiCl₆ octahedron, angles 81 to 97°]", "V": "6 Cl (4 at 2.38 and 2 at 2.44 Å) [VCl₆ octahedron]", "Cl1": "5 Li (4 at 2.48 and 1 at 2.52 Å)", "Cl2": "1 V at 2.44 Å and 4 Li at 2.62 Å", "Cl3": "1 V at 2.38 Å and 3 Li (1 at 2.55 and 2 at 2.60 Å)"}, "shortest_distances_of_other_pairs_Å": {"Li–Li": 3.41, "Li–V": 3.6}, "lowest_mixture_of_other_formulas": [{"formula": "LiCl", "space_group": "Fm-3m", "share_of_atoms": 0.714, "formation_energy_eV_per_atom": -2.059, "structure_is_from": "the Materials Project"}, {"formula": "VCl3", "space_group": "P-1", "share_of_atoms": 0.286, "formation_energy_eV_per_atom": -1.493, "structure_is_from": "the Materials Project"}], "energy_above_that_mixture_meV_per_atom": -4}, "notes_on_the_results": {"notes": ["The lowest orders that were compared lie within 1 meV per magnetic atom of each other, so in this method the crystal would order only below about 10 K, if at all, unless other pairs of spins couple more strongly.", "Through its 6 Cl, Li1 shares edges with 8 Li and 2 V. Through its 6 Cl, Li2 shares edges with 6 Li and 2 V, and corners with 6 Li (Li–Cl–Li 169 to 177°). Through its 6 Cl, V shares edges with 10 Li.", "The relaxed crystal is itself among the listed phases, one built by analogy with a form of Li₅CrCl₈.", "The magnetic order is undecided, since the lowest states are too close to rank with confidence.", "The gap depends on the order: in r²SCAN+U and on the same k-points, another state, with a net moment of 2.0 μB per formula unit, has a gap that is 0.14 eV narrower.", "Occupations of the d shells' natural orbitals, out of 1 for each spin, with U = 1 eV on V: V, majority 0.99 × 2, 0.34, 0.25, 0.13 and minority 0.25, 0.22, 0.09, 0.06 × 2.", "The electrons with a U may settle in several states, and this is the lowest that a search found in this cell."]}, "run_times": {"relaxation_and_ground_state": ["The learned potential PET-OMat, first guess at the structure, which DFT may not use (14 atoms): 8 s on 4 vCPUs (AMD EPYC).", "r²SCAN+U single point, 11 runs: from 7 s (14 atoms, 48 k-points, light settings) to 40 s (28 atoms, 24 k-points, spin-polarised, light settings) on 4 vCPUs (Intel Xeon), summing to 3.3 min.", "r²SCAN+U single point, 5 runs (spin-polarised): from 5 s (28 atoms, 24 k-points, light settings) to 14 s (28 atoms, 72 k-points) on 16 vCPUs, summing to 38 s.", "r²SCAN+U search for the lowest filling of the orbitals, 2 runs (spin-polarised, light settings): 23 s (28 atoms, 9 k-points) and 1.8 min (14 atoms, 8 k-points) on 4 vCPUs (Intel Xeon).", "r²SCAN+U relaxation (14 atoms, 48 k-points, spin-polarised, 5 steps): 11 s on 16 vCPUs (Intel Xeon).", "r²SCAN+U single point with band energies, 2 runs (28 atoms, 72 k-points, spin-polarised): 10 s (bands at 15 k-points) and 25 s (bands at 35 k-points) on 16 vCPUs.", "Together these used 45 vCPU-minutes."]}}